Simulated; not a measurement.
{"material": "amorphous Al₁O₁.₂₉N₀.₁₄ on InP", "family": "amorphous insulators on silicon, germanium and other cubic channels", "design": {"channel": "InP", "host": "Al", "guest": null, "share": 0.1, "nitrogen": 0.1}, "what": "one periodic stack of amorphous Al₁O₁.₂₉N₀.₁₄ and InP(001), with two interfaces", "formula": "Al72In48N12O102P40", "method": "A stack is periodic, with two abrupt interfaces on InP(001), and has no native oxide, interlayer, hydrogen or fixed charge. Both of the channel's faces end in In. The insulator has just enough extra anions to take the electrons of the faces' cut bonds. The insulator was melted and quenched between the faces by the learned potential PET-MAD, with every mass set to 25 u, under restraints that keep the channel whole, its back bonds free of anions, the anions apart and the film unpolarised. Then r²SCAN relaxed it for up to about eight steps at one k-point, with the channel's inner planes held, and lined up the two sides by the potentials at their atoms. The insulator's edges are medians over 6 cells of the glass alone, which PET-MAD quenched and r²SCAN relaxed. They are from PBE0 with 1/ε∞ of exact exchange, in one snapshot of PET-MAD's zero-point and 300 K vibrations. The channel's edges are HSE06's at r²SCAN's lattice, with the valence edge raised as spin–orbit coupling raises r²SCAN's. The code is our DFT code, but for the channel's lattice and spin–orbit shift and the glass's ε∞, which are VASP's.", "check_against_measurements": {"summary": "This method failed its check, against internal photoemission from one group on 12 channels and photoemission from seven groups on silicon. Between channels, a change in the insulator's conduction edge over the channel's valence edge was 0.68 eV off (root mean square), where 0.5 was allowed and predicting no change gives 0.70. A change of insulator was 0.69 eV off for electrons, against 0.64, and 0.87 for holes, against 0.92. Without silica, both were about twice as far off as predicting no change. Against internal photoemission, the conduction edges of insulators other than silica lay 0.5 eV too low on silicon, on average, and 0.5 eV too high on germanium. Barriers for holes were 0.7 eV too high on average, and Al₂O₃'s and HfO₂'s on silicon 0.9 to 2.3 eV too high. Nine of the alloy channels weren't compared, SiGe among them. The channel's gap, which the barrier for electrons subtracts, is unchecked, as are the density, the permittivity and the bonds.", "properties": {}}, "caveats": ["The potential feels no long-range field, and it sets where the ions near the interface end up, and so the interface's dipole. Melting eight pairs again in r²SCAN moved their mean barriers by up to 0.7 eV, and the standard errors leave that out.", "A stack has a gap if r²SCAN gives it over 0.3 eV at its one k-point. The others are averaged in, and the mean is unsound if they are the majority.", "By our own rule, a cell is partly crystallised if its cations' strongest Bragg peak is over half a perfect crystal's. Glassy ones have 0.15 to 0.4 of it, and some lie between.", "The hybrid's gaps of these glasses can miss those of real films by about 2 eV either way. Silica's is 9.9 eV against a measured 8.9 (Afanas'ev and Stesmans, 2000)."], "against_photoemission": "This very pair wasn't compared. In the check's Al₂O₃ on InP, the insulator's conduction edge over the channel's valence edge is within 0.1 eV of one group's measured value, and the barrier for holes is 1.08 eV above what follows from that group's gap of the insulator. Nitrogen moves the valence edge, and this design may miss by another amount.", "this_stack": {"electron_barrier_ev": 2.737, "hole_barrier_ev": 2.413, "r2scan_gap_at_one_k_point_ev": 0.034}, "mean_of_all_stacks": {"electron_barrier_ev": 2.608, "hole_barrier_ev": 2.542, "percent_with_a_gap": 90.0}, "partly_crystallised": false, "strongest_bragg_peak_of_the_cations": 0.168, "mean_atom_of_the_channel_faces": {"bonds_to_insulator_anions": 1.938, "bonds_to_insulator_cations": 0.5, "bonds_along_the_face": 0.0, "share_with_under_four_bonds": 0.125}, "largest_force_left_ev_angstrom": 0.067, "quench_ps": 14.1, "structure_from_learned_potential": {"lattice_angstrom": [[11.81, 0.0, 0.0], [0.0, 11.81, 0.0], [0.0, 0.0, 34.079]], "sites_fractional": [["In", 0.0192, 0.0352, 0.4231], ["In", 0.2497, 0.2828, 0.4269], ["In", 0.0191, 0.5013, 0.4261], ["In", 0.2384, 0.8346, 0.4538], ["In", 0.489, 0.0091, 0.4385], ["In", 0.6881, 0.1902, 0.4372], ["In", 0.4449, 0.4921, 0.4356], ["In", 0.7836, 0.7932, 0.4267], ["P", 0.1311, 0.3865, 0.3786], ["P", 0.3809, 0.1357, 0.3887], ["P", 0.1384, 0.8838, 0.3902], ["P", 0.3615, 0.6455, 0.3915], ["P", 0.6186, 0.3831, 0.3981], ["P", 0.8677, 0.1497, 0.39], ["P", 0.6253, 0.8897, 0.3905], ["P", 0.8789, 0.6294, 0.3908], ["In", 0.0002, 0.2537, 0.3444], ["In", 0.2615, 0.0081, 0.3464], ["In", 0.0075, 0.7529, 0.3477], ["In", 0.2663, 0.517, 0.3442], ["In", 0.5088, 0.26, 0.3479], ["In", 0.7565, 0.0086, 0.3469], ["In", 0.5009, 0.7497, 0.3491], ["In", 0.7451, 0.4978, 0.35], ["P", 0.125, 0.125, 0.3032], ["P", 0.375, 0.375, 0.3032], ["P", 0.125, 0.625, 0.3032], ["P", 0.375, 0.875, 0.3032], ["P", 0.625, 0.125, 0.3032], ["P", 0.875, 0.375, 0.3032], ["P", 0.625, 0.625, 0.3032], ["P", 0.875, 0.875, 0.3032], ["In", 0.0, 0.0, 0.2599], ["In", 0.25, 0.25, 0.2599], ["In", 0.0, 0.5, 0.2599], ["In", 0.25, 0.75, 0.2599], ["In", 0.5, 0.0, 0.2599], ["In", 0.75, 0.25, 0.2599], ["In", 0.5, 0.5, 0.2599], ["In", 0.75, 0.75, 0.2599], ["P", 0.125, 0.375, 0.2166], ["P", 0.375, 0.125, 0.2166], ["P", 0.125, 0.875, 0.2166], ["P", 0.375, 0.625, 0.2166], ["P", 0.625, 0.375, 0.2166], ["P", 0.875, 0.125, 0.2166], ["P", 0.625, 0.875, 0.2166], ["P", 0.875, 0.625, 0.2166], ["In", 0.0, 0.25, 0.1733], ["In", 0.25, 0.0, 0.1733], ["In", 0.0, 0.75, 0.1733], ["In", 0.25, 0.5, 0.1733], ["In", 0.5, 0.25, 0.1733], ["In", 0.75, 0.0, 0.1733], ["In", 0.5, 0.75, 0.1733], ["In", 0.75, 0.5, 0.1733], ["P", 0.125, 0.125, 0.13], ["P", 0.375, 0.375, 0.13], ["P", 0.125, 0.625, 0.13], ["P", 0.375, 0.875, 0.13], ["P", 0.625, 0.125, 0.13], ["P", 0.875, 0.375, 0.13], ["P", 0.625, 0.625, 0.13], ["P", 0.875, 0.875, 0.13], ["In", 0.9977, 0.0054, 0.0881], ["In", 0.2561, 0.2482, 0.0881], ["In", 0.9948, 0.5066, 0.0861], ["In", 0.2499, 0.753, 0.087], ["In", 0.5021, 0.997, 0.089], ["In", 0.7497, 0.2564, 0.0843], ["In", 0.5074, 0.492, 0.0843], ["In", 0.7515, 0.7483, 0.0881], ["P", 0.1466, 0.3948, 0.0489], ["P", 0.3878, 0.1255, 0.0462], ["P", 0.1176, 0.879, 0.0447], ["P", 0.3857, 0.6323, 0.0434], ["P", 0.6368, 0.38, 0.034], ["P", 0.89, 0.1387, 0.0421], ["P", 0.6361, 0.8842, 0.0452], ["P", 0.8676, 0.6302, 0.042], ["In", 0.0215, 0.2823, 0.0068], ["In", 0.2456, 0.0091, 0.0102], ["In", 0.9856, 0.7633, 0.9987], ["In", 0.2266, 0.5484, 0.0033], ["In", 0.5268, 0.225, 0.9973], ["In", 0.7704, 0.0025, 0.0033], ["In", 0.5406, 0.7311, 0.0069], ["In", 0.7672, 0.5164, 0.9868], ["O", 0.7432, 0.563, 0.6515], ["O", 0.7688, 0.7854, 0.4875], ["O", 0.4461, 0.0224, 0.71], ["N", 0.8161, 0.7133, 0.5629], ["O", 0.0533, 0.3735, 0.8424], ["O", 0.0875, 0.1648, 0.8738], ["O", 0.43, 0.259, 0.5416], ["O", 0.9946, 0.0453, 0.9383], ["Al", 0.7335, 0.0693, 0.5514], ["O", 0.1933, 0.3578, 0.7409], ["O", 0.1582, 0.1358, 0.4446], ["Al", 0.8157, 0.555, 0.5533], ["O", 0.6351, 0.7247, 0.7037], ["Al", 0.6398, 0.0289, 0.9265], ["Al", 0.1922, 0.5558, 0.5793], ["Al", 0.341, 0.4636, 0.9047], ["O", 0.3529, 0.262, 0.6803], ["O", 0.9808, 0.4999, 0.6612], ["O", 0.7764, 0.0255, 0.9067], ["O", 0.4208, 0.8565, 0.4599], ["O", 0.3987, 0.2659, 0.9627], ["O", 0.2773, 0.5397, 0.9442], ["N", 0.1271, 0.7179, 0.6608], ["Al", 0.5125, 0.5052, 0.7812], ["O", 0.4824, 0.4972, 0.8972], ["Al", 0.5621, 0.7296, 0.7464], ["O", 0.9068, 0.9131, 0.4452], ["O", 0.3722, 0.8798, 0.9109], ["Al", 0.9685, 0.2665, 0.8576], ["Al", 0.6668, 0.7548, 0.9268], ["Al", 0.8272, 0.8305, 0.5972], ["Al", 0.0945, 0.506, 0.8603], ["Al", 0.0988, 0.7723, 0.61], ["Al", 0.3807, 0.8548, 0.8059], ["O", 0.331, 0.0461, 0.637], ["N", 0.7974, 0.3087, 0.6462], ["Al", 0.1693, 0.7946, 0.8546], ["O", 0.075, 0.1013, 0.5747], ["O", 0.1619, 0.1142, 0.7294], ["Al", 0.0177, 0.6214, 0.6843], ["O", 0.9169, 0.4003, 0.9805], ["Al", 0.8203, 0.6188, 0.8861], ["O", 0.3026, 0.1278, 0.89], ["Al", 0.7344, 0.6311, 0.8003], ["Al", 0.424, 0.7066, 0.6149], ["O", 0.3948, 0.6668, 0.6635], ["Al", 0.9962, 0.6688, 0.8187], ["O", 0.543, 0.6213, 0.6027], ["Al", 0.898, 0.9441, 0.9219], ["O", 0.562, 0.9562, 0.659], ["Al", 0.0591, 0.1163, 0.6882], ["Al", 0.5587, 0.5329, 0.559], ["Al", 0.0671, 0.0228, 0.8536], ["O", 0.8839, 0.8795, 0.7687], ["O", 0.0638, 0.4966, 0.9129], ["Al", 0.9387, 0.7447, 0.7438], ["Al", 0.3002, 0.3424, 0.779], ["O", 0.4742, 0.6031, 0.7437], ["Al", 0.2849, 0.2099, 0.9385], ["N", 0.6185, 0.4123, 0.5904], ["O", 0.9448, 0.1031, 0.631], ["Al", 0.2811, 0.9891, 0.9071], ["O", 0.1351, 0.2425, 0.6697], ["N", 0.518, 0.4526, 0.6742], ["O", 0.4042, 0.6085, 0.4828], ["N", 0.2042, 0.4836, 0.5321], ["Al", 0.0635, 0.4829, 0.5045], ["Al", 0.1478, 0.8543, 0.6895], ["O", 0.2709, 0.3272, 0.9015], ["N", 0.1717, 0.8937, 0.5869], ["O", 0.8209, 0.5167, 0.9251], ["Al", 0.224, 0.1072, 0.7776], ["O", 0.2549, 0.5165, 0.8657], ["O", 0.587, 0.0774, 0.5419], ["O", 0.7259, 0.0736, 0.6701], ["O", 0.1361, 0.712, 0.8933], ["Al", 0.2343, 0.242, 0.711], ["O", 0.6571, 0.524, 0.7805], ["O", 0.2614, 0.0533, 0.9542], ["O", 0.5262, 0.1325, 0.7997], ["O", 0.4855, 0.9023, 0.8367], ["O", 0.0545, 0.8109, 0.8186], ["Al", 0.0467, 0.9914, 0.6126], ["Al", 0.4291, 0.5576, 0.6969], ["N", 0.8045, 0.2007, 0.5692], ["N", 0.3415, 0.3805, 0.466], ["O", 0.275, 0.5379, 0.7], ["Al", 0.3463, 0.1926, 0.6347], ["O", 0.8692, 0.883, 0.9702], ["O", 0.7576, 0.8167, 0.6434], ["O", 0.8379, 0.4563, 0.5888], ["O", 0.8895, 0.7008, 0.6983], ["Al", 0.154, 0.8632, 0.5315], ["N", 0.2635, 0.7551, 0.5105], ["O", 0.9394, 0.9579, 0.8682], ["Al", 0.7512, 0.3264, 0.5938], ["Al", 0.4145, 0.9443, 0.6629], ["O", 0.4565, 0.5839, 0.8235], ["O", 0.394, 0.0919, 0.484], ["O", 0.2399, 0.2342, 0.8135], ["O", 0.6519, 0.6603, 0.9679], ["O", 0.0068, 0.3894, 0.4711], ["Al", 0.8561, 0.4531, 0.6417], ["O", 0.5605, 0.2081, 0.7136], ["Al", 0.2491, 0.6103, 0.6534], ["O", 0.4285, 0.4586, 0.553], ["O", 0.8026, 0.7545, 0.907], ["O", 0.0691, 0.8402, 0.7361], ["N", 0.0083, 0.8286, 0.519], ["Al", 0.5683, 0.0307, 0.8315], ["Al", 0.2545, 0.5995, 0.4959], ["Al", 0.0288, 0.914, 0.7797], ["O", 0.2229, 0.2266, 0.5179], ["O", 0.193, 0.4819, 0.6257], ["O", 0.3021, 0.971, 0.7816], ["O", 0.5453, 0.7508, 0.5283], ["O", 0.1261, 0.5861, 0.4683], ["Al", 0.1851, 0.51, 0.7402], ["O", 0.8169, 0.01, 0.5152], ["Al", 0.7343, 0.905, 0.7767], ["O", 0.7472, 0.9601, 0.5906], ["O", 0.558, 0.7312, 0.8904], ["O", 0.4071, 0.8556, 0.6163], ["Al", 0.5027, 0.8756, 0.8899], ["O", 0.4565, 0.3632, 0.7763], ["Al", 0.6008, 0.051, 0.7033], ["O", 0.0669, 0.6018, 0.7336], ["O", 0.6793, 0.5678, 0.5292], ["Al", 0.2059, 0.166, 0.564], ["Al", 0.5462, 0.5951, 0.8665], ["Al", 0.9523, 0.195, 0.588], ["Al", 0.3098, 0.9526, 0.5951], ["Al", 0.7501, 0.6988, 0.6752], ["O", 0.3286, 0.064, 0.5608], ["O", 0.2918, 0.7525, 0.8269], ["N", 0.1076, 0.6577, 0.979], ["O", 0.5582, 0.035, 0.8843], ["Al", 0.0346, 0.1772, 0.9255], ["O", 0.6574, 0.9749, 0.7424], ["O", 0.9423, 0.2892, 0.9094], ["Al", 0.9424, 0.4279, 0.9305], ["Al", 0.3248, 0.3651, 0.5198], ["O", 0.6717, 0.7628, 0.7834], ["Al", 0.841, 0.1707, 0.6664], ["O", 0.9293, 0.1493, 0.7063], ["O", 0.4826, 0.2473, 0.6241], ["Al", 0.6907, 0.724, 0.5258], ["O", 0.6042, 0.8866, 0.9373], ["O", 0.943, 0.5596, 0.5242], ["O", 0.0908, 0.0354, 0.8019], ["Al", 0.6962, 0.9563, 0.6395], ["Al", 0.8847, 0.8944, 0.4966], ["O", 0.0743, 0.6574, 0.5776], ["O", 0.8728, 0.1698, 0.8412], ["Al", 0.1479, 0.6148, 0.9303], ["O", 0.9688, 0.8581, 0.6103], ["Al", 0.4257, 0.753, 0.4984], ["Al", 0.5015, 0.302, 0.6756], ["Al", 0.2288, 0.2345, 0.864], ["O", 0.4453, 0.8213, 0.7605], ["Al", 0.4895, 0.3346, 0.5805], ["Al", 0.3679, 0.9302, 0.7366], ["O", 0.6438, 0.103, 0.9713], ["Al", 0.2921, 0.5934, 0.8228], ["O", 0.8829, 0.6623, 0.7849], ["O", 0.2497, 0.2566, 0.6026], ["O", 0.2801, 0.4985, 0.7824], ["O", 0.1323, 0.2354, 0.9584], ["Al", 0.4887, 0.2162, 0.7606], ["Al", 0.6077, 0.5076, 0.6354], ["Al", 0.8172, 0.0424, 0.8556], ["O", 0.1903, 0.9713, 0.4971], ["O", 0.9412, 0.5948, 0.8583], ["O", 0.7153, 0.9837, 0.8234], ["O", 0.178, 0.9388, 0.8721], ["O", 0.1254, 0.6006, 0.8194], ["Al", 0.9678, 0.701, 0.5417], ["O", 0.2897, 0.6539, 0.6001], ["O", 0.0276, 0.3185, 0.5961], ["Al", 0.2413, 0.1049, 0.4861], ["O", 0.7028, 0.6027, 0.8525], ["Al", 0.4514, 0.1149, 0.5317], ["Al", 0.1356, 0.3401, 0.6283], ["O", 0.2961, 0.878, 0.6955], ["O", 0.0966, 0.9799, 0.665], ["O", 0.337, 0.201, 0.7536]]}, "structure_after_r2scan": {"lattice_angstrom": [[11.81, 0.0, 0.0], [0.0, 11.81, 0.0], [0.0, 0.0, 34.079]], "sites_fractional": [["In", 0.002, 0.0147, 0.4246], ["In", 0.2393, 0.2567, 0.4256], ["In", 0.0076, 0.4835, 0.4251], ["In", 0.2166, 0.8089, 0.4543], ["In", 0.4662, 0.9822, 0.4387], ["In", 0.6825, 0.1927, 0.4396], ["In", 0.427, 0.4694, 0.4385], ["In", 0.769, 0.7739, 0.4259], ["P", 0.1279, 0.375, 0.3788], ["P", 0.3777, 0.1224, 0.3887], ["P", 0.128, 0.8714, 0.3901], ["P", 0.3589, 0.6311, 0.3926], ["P", 0.6079, 0.3803, 0.3983], ["P", 0.8605, 0.1412, 0.3911], ["P", 0.6155, 0.8818, 0.3915], ["P", 0.8728, 0.618, 0.39], ["In", 0.9928, 0.2446, 0.345], ["In", 0.2525, 0.9996, 0.3467], ["In", 0.9994, 0.7449, 0.3474], ["In", 0.2594, 0.5093, 0.3443], ["In", 0.5034, 0.2531, 0.3481], ["In", 0.7495, 0.0027, 0.3479], ["In", 0.4943, 0.7429, 0.3491], ["In", 0.7382, 0.4913, 0.3492], ["P", 0.125, 0.125, 0.3032], ["P", 0.375, 0.375, 0.3032], ["P", 0.125, 0.625, 0.3032], ["P", 0.375, 0.875, 0.3032], ["P", 0.625, 0.125, 0.3032], ["P", 0.875, 0.375, 0.3032], ["P", 0.625, 0.625, 0.3032], ["P", 0.875, 0.875, 0.3032], ["In", 0.0, 0.0, 0.2599], ["In", 0.25, 0.25, 0.2599], ["In", 0.0, 0.5, 0.2599], ["In", 0.25, 0.75, 0.2599], ["In", 0.5, 0.0, 0.2599], ["In", 0.75, 0.25, 0.2599], ["In", 0.5, 0.5, 0.2599], ["In", 0.75, 0.75, 0.2599], ["P", 0.125, 0.375, 0.2166], ["P", 0.375, 0.125, 0.2166], ["P", 0.125, 0.875, 0.2166], ["P", 0.375, 0.625, 0.2166], ["P", 0.625, 0.375, 0.2166], ["P", 0.875, 0.125, 0.2166], ["P", 0.625, 0.875, 0.2166], ["P", 0.875, 0.625, 0.2166], ["In", 0.0, 0.25, 0.1733], ["In", 0.25, 0.0, 0.1733], ["In", 0.0, 0.75, 0.1733], ["In", 0.25, 0.5, 0.1733], ["In", 0.5, 0.25, 0.1733], ["In", 0.75, 0.0, 0.1733], ["In", 0.5, 0.75, 0.1733], ["In", 0.75, 0.5, 0.1733], ["P", 0.125, 0.125, 0.13], ["P", 0.375, 0.375, 0.13], ["P", 0.125, 0.625, 0.13], ["P", 0.375, 0.875, 0.13], ["P", 0.625, 0.125, 0.13], ["P", 0.875, 0.375, 0.13], ["P", 0.625, 0.625, 0.13], ["P", 0.875, 0.875, 0.13], ["In", 0.9967, 0.0042, 0.0882], ["In", 0.2542, 0.2488, 0.0884], ["In", 0.9964, 0.503, 0.086], ["In", 0.2501, 0.752, 0.0871], ["In", 0.5018, 0.9973, 0.0894], ["In", 0.7474, 0.2547, 0.0837], ["In", 0.5043, 0.4945, 0.0833], ["In", 0.7514, 0.747, 0.0881], ["P", 0.1466, 0.392, 0.0471], ["P", 0.3797, 0.1195, 0.0463], ["P", 0.1086, 0.8695, 0.0451], ["P", 0.3872, 0.6403, 0.0413], ["P", 0.6235, 0.3687, 0.033], ["P", 0.886, 0.1328, 0.0411], ["P", 0.6371, 0.8846, 0.0464], ["P", 0.8599, 0.6189, 0.0428], ["In", 0.0195, 0.2748, 0.0071], ["In", 0.2412, 0.9963, 0.0115], ["In", 0.9754, 0.751, 0.9996], ["In", 0.2263, 0.5529, 0.0037], ["In", 0.5125, 0.2113, 0.9952], ["In", 0.7694, 0.9947, 0.0012], ["In", 0.5374, 0.7494, 0.0023], ["In", 0.7525, 0.5039, 0.9895], ["O", 0.7155, 0.5217, 0.6522], ["O", 0.7515, 0.7497, 0.4862], ["O", 0.415, 0.9849, 0.7103], ["N", 0.7912, 0.6769, 0.5625], ["O", 0.0494, 0.3289, 0.851], ["O", 0.048, 0.1294, 0.8758], ["O", 0.403, 0.2222, 0.5433], ["O", 0.9604, 0.0063, 0.9363], ["Al", 0.7053, 0.0281, 0.5537], ["O", 0.1693, 0.3176, 0.7428], ["O", 0.145, 0.1132, 0.4436], ["Al", 0.7897, 0.5188, 0.5534], ["O", 0.6115, 0.6849, 0.7058], ["Al", 0.6105, 0.9963, 0.9294], ["Al", 0.1631, 0.5154, 0.5814], ["Al", 0.3198, 0.4337, 0.906], ["O", 0.3251, 0.2224, 0.6816], ["O", 0.9504, 0.466, 0.6625], ["O", 0.7434, 0.9858, 0.9068], ["O", 0.3986, 0.8287, 0.459], ["O", 0.3858, 0.2339, 0.9577], ["O", 0.2569, 0.514, 0.9445], ["N", 0.0984, 0.6794, 0.6627], ["Al", 0.4866, 0.4694, 0.7831], ["O", 0.4611, 0.4695, 0.8983], ["Al", 0.5341, 0.6937, 0.7476], ["O", 0.8897, 0.8925, 0.4471], ["O", 0.3388, 0.8465, 0.9094], ["Al", 0.938, 0.235, 0.8618], ["Al", 0.6502, 0.7298, 0.9269], ["Al", 0.7988, 0.7921, 0.598], ["Al", 0.0746, 0.4772, 0.863], ["Al", 0.0708, 0.7336, 0.6116], ["Al", 0.3524, 0.8179, 0.8064], ["O", 0.3037, 0.0069, 0.6378], ["N", 0.7729, 0.267, 0.6455], ["Al", 0.14, 0.7601, 0.8548], ["O", 0.0484, 0.0647, 0.5753], ["O", 0.1355, 0.0756, 0.7321], ["Al", 0.9907, 0.5821, 0.6885], ["O", 0.9015, 0.3848, 0.9832], ["Al", 0.8039, 0.5933, 0.8859], ["O", 0.2568, 0.1001, 0.8881], ["Al", 0.7077, 0.5994, 0.8016], ["Al", 0.3951, 0.6672, 0.6167], ["O", 0.3686, 0.6287, 0.6653], ["Al", 0.9743, 0.6245, 0.8147], ["O", 0.515, 0.5839, 0.6033], ["Al", 0.8646, 0.8989, 0.9198], ["O", 0.5319, 0.9113, 0.6608], ["Al", 0.0338, 0.0762, 0.6917], ["Al", 0.5334, 0.4946, 0.5602], ["Al", 0.0373, 0.9894, 0.8557], ["O", 0.8494, 0.8547, 0.7712], ["O", 0.041, 0.4674, 0.9153], ["Al", 0.8916, 0.728, 0.7443], ["Al", 0.2777, 0.3031, 0.7806], ["O", 0.4499, 0.5655, 0.7448], ["Al", 0.2658, 0.1795, 0.9358], ["N", 0.5909, 0.3742, 0.5913], ["O", 0.9098, 0.06, 0.6294], ["Al", 0.2514, 0.9606, 0.9067], ["O", 0.1076, 0.2016, 0.672], ["N", 0.4907, 0.4134, 0.6747], ["O", 0.3812, 0.5814, 0.4853], ["N", 0.1799, 0.4506, 0.5328], ["Al", 0.0408, 0.4523, 0.5039], ["Al", 0.1156, 0.8161, 0.6912], ["O", 0.2468, 0.2999, 0.902], ["N", 0.1422, 0.8569, 0.5881], ["O", 0.8026, 0.4973, 0.9263], ["Al", 0.1972, 0.0718, 0.7808], ["O", 0.2337, 0.4868, 0.867], ["O", 0.5609, 0.0406, 0.5428], ["O", 0.6944, 0.0335, 0.6704], ["O", 0.1039, 0.6685, 0.8905], ["Al", 0.2092, 0.2018, 0.7132], ["O", 0.6313, 0.4896, 0.7834], ["O", 0.2528, 0.0254, 0.9541], ["O", 0.4988, 0.0992, 0.8024], ["O", 0.457, 0.8674, 0.8369], ["O", 0.0279, 0.7692, 0.8177], ["Al", 0.0184, 0.9532, 0.6136], ["Al", 0.4037, 0.5186, 0.6984], ["N", 0.7781, 0.1645, 0.5693], ["N", 0.3285, 0.3491, 0.4673], ["O", 0.2518, 0.4956, 0.7011], ["Al", 0.3191, 0.153, 0.6362], ["O", 0.8429, 0.8532, 0.9708], ["O", 0.7286, 0.7736, 0.6439], ["O", 0.8101, 0.418, 0.589], ["O", 0.8608, 0.6642, 0.7], ["Al", 0.1287, 0.8335, 0.5322], ["N", 0.2435, 0.7314, 0.5117], ["O", 0.9064, 0.9256, 0.8659], ["Al", 0.7223, 0.2899, 0.5939], ["Al", 0.384, 0.903, 0.6642], ["O", 0.4335, 0.5536, 0.8247], ["O", 0.3694, 0.059, 0.4849], ["O", 0.2105, 0.199, 0.8145], ["O", 0.6414, 0.643, 0.9692], ["O", 0.986, 0.3648, 0.4682], ["Al", 0.8305, 0.415, 0.642], ["O", 0.5333, 0.1697, 0.7147], ["Al", 0.2214, 0.5709, 0.6556], ["O", 0.4031, 0.4217, 0.554], ["O", 0.787, 0.7361, 0.9055], ["O", 0.0299, 0.8069, 0.7367], ["N", 0.9864, 0.79, 0.5191], ["Al", 0.537, 0.9971, 0.8342], ["Al", 0.2322, 0.5747, 0.4995], ["Al", 0.9988, 0.8791, 0.7821], ["O", 0.1974, 0.1946, 0.5194], ["O", 0.1643, 0.4407, 0.6277], ["O", 0.274, 0.9343, 0.7832], ["O", 0.5277, 0.7285, 0.5265], ["O", 0.1074, 0.5602, 0.4703], ["Al", 0.1641, 0.4681, 0.7419], ["O", 0.7941, 0.9683, 0.5195], ["Al", 0.6994, 0.8752, 0.7795], ["O", 0.7156, 0.9204, 0.5926], ["O", 0.5384, 0.7058, 0.8914], ["O", 0.3764, 0.8158, 0.6172], ["Al", 0.4698, 0.8423, 0.8898], ["O", 0.4345, 0.3258, 0.7775], ["Al", 0.5694, 0.0127, 0.7041], ["O", 0.046, 0.5538, 0.7353], ["O", 0.652, 0.5329, 0.5298], ["Al", 0.1799, 0.129, 0.5648], ["Al", 0.5241, 0.567, 0.8677], ["Al", 0.926, 0.1559, 0.5888], ["Al", 0.2811, 0.9144, 0.5961], ["Al", 0.7232, 0.6567, 0.6762], ["O", 0.3012, 0.0254, 0.5613], ["O", 0.2628, 0.7164, 0.8273], ["N", 0.097, 0.6472, 0.9781], ["O", 0.5257, 0.9943, 0.8874], ["Al", 0.0042, 0.1407, 0.9285], ["O", 0.6253, 0.9396, 0.7437], ["O", 0.9145, 0.2602, 0.9135], ["Al", 0.9185, 0.4022, 0.9329], ["Al", 0.3011, 0.3335, 0.5212], ["O", 0.6423, 0.7303, 0.7848], ["Al", 0.813, 0.1255, 0.6664], ["O", 0.9001, 0.1059, 0.7064], ["O", 0.4551, 0.2086, 0.6254], ["Al", 0.6695, 0.6904, 0.5246], ["O", 0.5763, 0.8535, 0.9442], ["O", 0.9179, 0.5233, 0.5246], ["O", 0.0624, 0.9997, 0.804], ["Al", 0.6654, 0.9124, 0.6414], ["Al", 0.8643, 0.8596, 0.4976], ["O", 0.0471, 0.6189, 0.5791], ["O", 0.8348, 0.1477, 0.8443], ["Al", 0.1265, 0.5858, 0.9312], ["O", 0.9403, 0.8191, 0.6112], ["Al", 0.405, 0.7276, 0.4986], ["Al", 0.4728, 0.2633, 0.6772], ["Al", 0.1785, 0.221, 0.8642], ["O", 0.416, 0.7845, 0.7609], ["Al", 0.4611, 0.2971, 0.5823], ["Al", 0.337, 0.8943, 0.7377], ["O", 0.6266, 0.0816, 0.971], ["Al", 0.2683, 0.5578, 0.8233], ["O", 0.8531, 0.6323, 0.7841], ["O", 0.2215, 0.2168, 0.6043], ["O", 0.2627, 0.4595, 0.7835], ["O", 0.1098, 0.1978, 0.9587], ["Al", 0.4643, 0.1795, 0.7624], ["Al", 0.5792, 0.4696, 0.6363], ["Al", 0.7863, 0.0151, 0.8566], ["O", 0.1586, 0.944, 0.4967], ["O", 0.9179, 0.5545, 0.856], ["O", 0.683, 0.9537, 0.8253], ["O", 0.1445, 0.9017, 0.874], ["O", 0.1018, 0.5548, 0.8178], ["Al", 0.9434, 0.6642, 0.5428], ["O", 0.2618, 0.6123, 0.6022], ["O", 0.9985, 0.2794, 0.599], ["Al", 0.2173, 0.0761, 0.4866], ["O", 0.6813, 0.5771, 0.8543], ["Al", 0.4251, 0.0784, 0.5331], ["Al", 0.1088, 0.2989, 0.6306], ["O", 0.2638, 0.8402, 0.6972], ["O", 0.067, 0.943, 0.6662], ["O", 0.3129, 0.1624, 0.7554]]}, "definitions": "The barrier for holes is the channel's valence edge less the insulator's, and that for electrons is the insulator's conduction edge less the channel's. By our own rule, the glass's valence edge passes over one filled level for every 20 anions, which in oxides usually puts it 0.2 to 0.7 eV under the highest, and with nitrogen can put it further. Its conduction edge passes over up to as many empty levels that are spread over fewer than ten atoms.", "run_times": ["r²SCAN and HSE06 on the channel's crystal in our DFT code (8 atoms): 28 s on 16 vCPUs (AMD EPYC).", "melt, quench and vibrations of the glass with PET-MAD, 6 runs (124 atoms): 1,336 to 3,092 s each on 4 vCPUs (AMD EPYC, Intel Xeon).", "r²SCAN relaxation of the glass in our DFT code, 6 runs (124 atoms): 96 to 401 s each on 16 vCPUs (AMD EPYC, Intel Xeon).", "levels of the glass in our DFT code, once with HSE06 and twice with dielectric-dependent PBE0, 6 runs (124 atoms): 102 to 258 s each on 16 vCPUs (AMD EPYC, Intel Xeon).", "melt and quench of the insulator on the channel with PET-MAD, 10 runs (274 atoms): 661 to 2,540 s each on 16 vCPUs (AMD EPYC, Intel Xeon).", "r²SCAN relaxation of the stack in our DFT code, 10 runs (274 atoms): 123 to 276 s each on 16 vCPUs (AMD EPYC, Intel Xeon)."]}